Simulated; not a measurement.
{"formula": "Ba2MgS3", "space_group": "Pnma", "property": "refractive index and optical absorption", "method": {"name": "r²SCAN+rVV10 by independent particles, moved to HSE06's gap, without excitons, local fields, phonons or spin–orbit coupling", "program": "dft", "known_error": "In our tests on 54 crystals with direct gaps over 1.2 eV, it missed the refractive index measured below the gap by 3% on average, while Abbe numbers were about a quarter too high, and absorption near the edge was often only half the measured."}, "notes": ["The onsets share the error of HSE06's gap. In our tests on 150 semiconductors to which it gave 1 to 4 eV, HSE06 missed the measured gap by 0.3 eV on average, and was up to about 1 eV too narrow in ionic ones.", "The remaining notes are on the crystal's structure and ground state.", "The gap in r²SCAN+rVV10 is typically 20 to 30% too narrow, by our tests."], "caution": "The crystal's structure or ground state is in some doubt; see the notes after the results.", "structure": {"cell": {"a": 12.123, "b": 4.272, "c": 12.76}, "sites": [["Ba", "4c", 0.0104, 0.25, 0.1707], ["Ba", "4c", 0.1695, 0.25, 0.5146], ["Mg", "4c", 0.2532, 0.25, 0.7972], ["S", "4c", 0.1353, 0.25, 0.9476], ["S", "4c", 0.2771, 0.25, 0.2026], ["S", "4c", 0.4429, 0.25, 0.8576]], "relaxed_in": "r²SCAN+rVV10", "starting_structure": "a guess, made by putting other elements into another crystal's structure, and relaxing or resizing it with learned potentials"}, "values": {"refractive_index_at_long_wavelengths": 2.13, "electronic_permittivity": 4.54, "refractive_index_at_589_nm": 2.21, "refractive_index_at_589_nm_by_polarisation": {"along a": 2.21, "along b": 2.21, "along c": 2.23}, "birefringence_at_long_wavelengths": 0.015, "birefringence_at_589_nm": 0.019, "abbe_number": 19, "onset_of_direct_absorption_at_1_per_μm_eV": 3.56, "onset_above_band_gap_eV": 0.38, "onset_of_direct_absorption_at_10_per_μm_eV": 4.22, "direct_absorption_at_589_nm_per_μm": 0, "efficiency_of_an_ideal_solar_cell_0.5_μm_thick_by_direct_absorption_percent": 1.0}, "ground_state": {"method": "r²SCAN+rVV10", "program": "dft", "energy_above_hull_meV_per_atom": 13, "magnetic_order": "none"}, "notes_on_the_results": {"notes": ["Every transition is moved up by 0.61 eV, which makes the least direct gap 3.18 eV, as in HSE06. That is also its band gap.", "The transition across r²SCAN+rVV10's least direct gap, at Γ, is forbidden or nearly so: its Kane energy 2|p|²/m is under 0.01 eV. The first transition at that point whose mean Kane energy is 1 eV or more lies 0.79 eV higher.", "Direct absorption that is under 1 per μm, but can still matter in a thick piece, begins at the least direct gap of 3.18 eV.", "Some polarisation reaches 1 per μm at 3.46 eV, and at 3.73 eV all of them do, a spread of 0.27 eV. By axis, it is first reached at 3.46 eV along a, 3.48 eV along b and 3.73 eV along c.", "Up to 10 eV, the mean ε₂, smoothed by 0.1 eV, has a peak of 8.9 at 7.2 eV.", "Sunlight (AM1.5G) offers 1.1 mA/cm² above the band gap of 3.18 eV, of which a film 500 nm thick on a mirror, with no reflection at its front, absorbs 0.4. With only the radiative loss of a perfect absorber with that gap, a film's efficiency would be 1.0%.", "The remaining notes are on the crystal's structure and ground state.", "Another structure of this formula, one from OQMD in space group Pnma too but with its atoms arranged differently, lies 13 meV per atom below the crystal."]}, "run_times": {"this_property": ["HSE06 single point with band energies (24 atoms, 12 k-points, bands at 4 k-points): 26 s on 32 vCPUs (AMD EPYC).", "r²SCAN+rVV10 single point with independent-particle optics (24 atoms, 32 k-points, 254 bands, k·p interpolation between the k-points): 2.2 min on 4 vCPUs (AMD EPYC).", "r²SCAN+rVV10 single point with independent-particle optics (24 atoms, 32 k-points, 1 k-point for the optics, 91 empty bands): 23 s on 16 vCPUs (AMD EPYC).", "Together these used 29 vCPU-minutes."]}}